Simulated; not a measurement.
{"formula": "CrPd4Au", "space_group": "Pmmm", "property": "relaxed structure and formation energy", "method": {"name": "r²SCAN", "program": "dft", "known_error": "On magnetic metals in our tests, it missed measured formation enthalpies by 0.08 eV per atom and volumes by 2% on average. Its competing phases and elements may have used any of our builds. Put on one zero, their energies agreed within 0.13 meV per atom in nine of ten, but about one magnetic run in fifty ended in another state."}, "notes": ["A learned potential took the relaxation's first steps, and DFT finished it. No distortion of lower symmetry was looked for, except any that an order of spins or orbitals brings, so the crystal may be unstable against one.", "The values with spin–orbit coupling rest on a further run, with no atom moved and the spins started along c. All the others leave it out.", "The hull is built from a list of measured and predicted phases of these elements, in the same method. Most of those were relaxed by a learned potential and then loosely by DFT, which in a few left the potential's cell as it was.", "In our tests the cohesive energies of 22 transition metals missed by 0.4 eV per atom on average, and a compound carries its elements' errors in proportion.", "The states at the Fermi level are averaged over about 0.1 eV.", "A label such as Pd1 counts that element's sites, in the structure's order.", "The formation energy is relative to antiferromagnetic bcc Cr, fcc Pd (ferromagnetic in r²SCAN, unlike the real metal; the moments lower that metal by about 10 meV per Pd atom) and fcc Au.", "Our list of phases has no other structure of this formula, so none was compared.", "r²SCAN puts the magnetic metals Cr, Fe and Co too low in energy beside many of their compounds, so one that has been made can seem unstable, most of all where that element is among its competing phases. In our tests, the formation energies of CoSb, Co₂P, Zr₂Co, HfCo₂, FeGe, FeSi and Cr₃Si lay about 0.1 to 0.2 eV per atom above measured ones, but those of Pt's alloys with Cr or Fe (CrPt₃, FePt, FePt₃ and Fe₃Pt) lay about as far below.", "r²SCAN can give a metal moments that are too large, or that the real one lacks, and can choose the wrong order."], "structure": {"cell": {"a": 2.813, "b": 3.876, "c": 8.376}, "sites": [["Cr", "1a", 0, 0, 0], ["Pd", "2q", 0, 0, 0.3244], ["Pd", "2t", 0.5, 0.5, 0.1595], ["Au", "1h", 0.5, 0.5, 0.5]], "relaxed_in": "r²SCAN", "before_relaxation": {"source": "a calculated one from the Alexandria database", "space_group": "Pmmm", "cell": {"a": 2.844, "b": 3.866, "c": 8.483}, "sites": [["Cr", "1a", 0, 0, 0], ["Pd", "2q", 0, 0, 0.3229], ["Pd", "2t", 0.5, 0.5, 0.1575], ["Au", "1h", 0.5, 0.5, 0.5]]}}, "values": {"formation_energy_eV_per_atom": -0.123, "energy_above_hull_meV_per_atom": 22, "cohesive_energy_eV_per_atom": 4.01, "band_gap_eV": 0.0, "states_at_fermi_level_per_eV_per_atom": 1.01, "unenhanced_sommerfeld_coefficient_mJ_per_K2_per_mol_of_atoms": 2.39, "density_g_per_cm3": 12.27, "volume_Å3_per_atom": 15.22, "magnetic_order": "antiferromagnetic", "kind_of_order_is_decided_in_this_method": true, "net_moment_μB_per_formula_unit": 0.0, "formation_energy_with_spin_orbit_eV_per_atom": -0.126, "band_gap_with_spin_orbit_eV": 0.0, "states_at_fermi_level_with_spin_orbit_per_eV_per_atom": 1.0, "dimensions_of_bonding": 3, "is_polar": false, "nearest_neighbours_Å": {"Pd–Pd": 2.67, "Cr–Pd": 2.72, "Pd–Au": 2.81}, "neighbours": {"Cr": "10 Pd (2 at 2.72 and 8 at 2.74 Å) and 2 Cr at 2.81 Å [cuboctahedron]", "Pd1": "1 Cr at 2.72 Å, 7 Pd (4 at 2.76, 2 at 2.81 and 1 at 2.94 Å) and 4 Au at 2.81 Å [cuboctahedron]", "Pd2": "7 Pd (1 at 2.67, 4 at 2.76 and 2 at 2.81 Å), 4 Cr at 2.74 Å and 1 Au at 2.85 Å [cuboctahedron]", "Au": "10 Pd (8 at 2.81 and 2 at 2.85 Å) and 2 Au at 2.81 Å [cuboctahedron]"}, "lowest_mixture_of_other_formulas": [{"formula": "CrPd3", "space_group": "Pm-3m", "share_of_atoms": 0.667, "formation_energy_eV_per_atom": -0.161, "structure_is_from": "the Materials Project"}, {"formula": "PdAu", "space_group": "I4_1/amd", "share_of_atoms": 0.333, "formation_energy_eV_per_atom": -0.111, "structure_is_from": "our own calculations"}], "energy_above_that_mixture_meV_per_atom": 22}, "run_times": {"relaxation_and_ground_state": ["The learned potential PET-OMat, first guess at the structure, which DFT may not use (6 atoms): 10 s on 4 vCPUs (AMD EPYC).", "r²SCAN single point, 5 runs (6 atoms, spin-polarised): from 12 s (100 k-points) to 59 s (936 k-points) on 4 vCPUs (Intel Xeon), summing to 2.4 min.", "r²SCAN single point, 10 runs (spin-polarised): from 7 s (12 atoms, 256 k-points, light settings) to 25 s (12 atoms, 240 k-points, light settings) on 16 vCPUs, summing to 2.6 min.", "r²SCAN relaxation, 4 runs (spin-polarised): from 8 s (6 atoms, 378 k-points, 5 steps) to 22 s (12 atoms, 486 k-points, 4 steps) on 16 vCPUs, summing to 62 s.", "r²SCAN single point with band energies (12 atoms, 486 k-points, bands at 222 k-points, spin-polarised): 86 s on 16 vCPUs (Intel Xeon).", "r²SCAN single point with density of states (12 atoms, 108 k-points, 864-point k-mesh for the density of states, spin-polarised): 16 s on 16 vCPUs (AMD EPYC).", "r²SCAN+SOC single point with density of states (12 atoms, 108 k-points, 864-point k-mesh for the density of states): 48 s on 16 vCPUs (AMD EPYC).", "Together these used 1.8 vCPU-hours."]}}